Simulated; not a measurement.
{"formula": "K4(O2)6Cl", "space_group": "Im-3", "property": "refractive index and optical absorption", "method": {"name": "r²SCAN by independent particles, moved to HSE06's gap, without excitons, local fields, phonons or spin–orbit coupling", "program": "dft", "known_error": "We have no test on magnets, and in our tests on 54 other crystals with direct gaps over 1.2 eV, it missed the refractive index measured below the gap by 3% on average."}, "notes": ["The onsets share the error of HSE06's gap. We have no test on such magnets, and in our tests on 44 magnetic insulators of 3d metals HSE06 missed the measured gap by 0.7 eV on average.", "The remaining notes are on the crystal's structure and ground state.", "r²SCAN can choose the wrong magnetic order, or give one to a crystal that really has none."], "caution": "Some of these results are doubtful; see the notes after them.", "values": {"refractive_index_at_long_wavelengths": 1.93, "electronic_permittivity": 3.71, "refractive_index_at_589_nm": 0.51, "abbe_number": null, "onset_of_direct_absorption_at_1_per_μm_eV": 1.53, "onset_above_band_gap_eV": 0.09, "onset_of_direct_absorption_at_10_per_μm_eV": 1.71, "direct_absorption_at_589_nm_per_μm": 8.5, "efficiency_of_an_ideal_solar_cell_0.5_μm_thick_by_direct_absorption_percent": 22.6}, "structure": {"cell": {"a": 8.357}, "sites": [["K", "8c", 0.25, 0.25, 0.25], ["Cl", "2a", 0, 0, 0], ["O", "24g", 0, 0.1216, 0.4246]], "relaxed_in": "r²SCAN", "starting_structure": "a calculated one from the Alexandria database"}, "ground_state": {"method": "r²SCAN", "program": "dft", "energy_above_hull_meV_per_atom": 51, "magnetic_order": "ferrimagnetic", "kind_of_order_is_decided_in_this_method": false}, "notes_on_the_results": {"notes": ["Every transition is moved up by 0.91 eV, which makes the least direct gap 1.53 eV, as in HSE06. The band gap in HSE06 is 1.44 eV, and without a phonon or the flip of a spin nothing is absorbed between the two.", "The transition across r²SCAN's least direct gap, at H, is weak: its Kane energy 2|p|²/m is 0.16 eV, as a mean over polarisations. That is summed over the 2 transitions within about 0.03 eV of the lowest. The first transition at that point whose mean Kane energy is 1 eV or more lies 2.80 eV higher.", "Some polarisation reaches 1 per μm at 1.53 eV, and at 1.61 eV all of them do, a spread of 0.09 eV.", "Up to 9 eV, the mean ε₂, smoothed by 0.1 eV, has 5 peaks, of which the lowest in energy and the most prominent are 6.6 at 1.8 eV, 14 at 4.2 eV, 5.4 at 6.7 eV and 2.5 at 7.3 eV.", "Light of 589 nm lies above the direct gap, so the index there is the real part of a complex one, which we haven't tested and which can change fast with the wavelength. The mean index doesn't rise from 656 nm to 486, where it is 2.19 and 1.54, so it has no Abbe number.", "Sunlight (AM1.5G) offers 31.2 mA/cm² above the band gap of 1.44 eV, of which a film 500 nm thick on a mirror, with no reflection at its front, absorbs 21.6 by direct transitions. With only the radiative loss of a perfect absorber with that gap, a film's efficiency would be 22.6%. That is as uncertain as the absorption near the edge.", "The shift exceeds the gap that it corrects, so the strength of the absorption near the edge is uncertain. Where that absorption is strong, the index is uncertain too, even at long wavelengths. In a magnet one shift for all transitions is crude, and those within an ion's own shell, which colour many such crystals, are missing. Its magnetic order, with its orbitals, has less symmetry than the given structure, and so adds to any difference between polarisations. Domains, or warmth, would average that part out. Local fields, which are strong in a molecule or a molecular ion, would lower the index most along its bonds, and can halve the birefringence.", "The order of its spins splits polarisations that the given structure makes alike, so the spread of the onsets is unsure, and the birefringence may owe something to that order.", "HSE06's run for the gap ends with other moments than the ground state's: the net moment per formula unit goes from 1.00 to 3.00 μB.", "The remaining notes are on the crystal's structure and ground state.", "The magnetic order is undecided, since the lowest states are too close to rank with confidence.", "The gap depends on the order: in r²SCAN and on the same k-points, another state, with opposed spins and no net moment, has a gap that is 0.31 eV wider.", "Where a spin is spread over several atoms, as here, the gap in r²SCAN was typically about half of HSE06's in our tests."]}, "run_times": {"this_property": ["HSE06 single point with band energies (17 atoms, 3×3×3 k-mesh, bands at 5 k-points, spin-polarised): 39 s on 16 vCPUs (AMD EPYC).", "r²SCAN single point with independent-particle optics (17 atoms, 6×6×6 k-mesh, 117 bands, k·p interpolation between the k-points, spin-polarised): 35 s on 16 vCPUs (AMD EPYC).", "r²SCAN single point with independent-particle optics (17 atoms, 6×6×6 k-mesh, 1 k-point for the optics, 24 empty bands, spin-polarised): 32 s on 16 vCPUs (AMD EPYC).", "Together these used 28 vCPU-minutes."]}}